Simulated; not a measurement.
{"material": "TiN(001) on ZnF₂(110) (rutile structure)", "family": "metal films on oxides and halides", "design": {"metal": "TiN(001)", "substrate": "ZnF2(110)"}, "interface": "TiN(001) on ZnF₂(110) (rutile structure)", "metal_structure": "rock salt", "model": "A clean film on a clean face, at 0 K. It is strained to a common cell with at least six of its atoms to a layer, and never to a smaller one or a multiple of that, even where the two lattices match, so it usually meets the face at many different sites. The work of adhesion is the work to part them, or twice the metal's surface energy if that is less. The contact angle follows from it by the Young–Dupré equation.", "method": "r²SCAN+rVV10 with PAW at 450 eV, in the DFT code. The learned potential PET-MAD searched for the face's reconstruction and the film's placing, and DFT relaxed the lowest that it found, with the ceramic's lower half held and the film's outer layers rigid. There is no dipole correction. Each material's crystal and surface energy, and an insulator's band edges, were calculated once beforehand, and aren't among this design's timed runs.", "check_against_measurements": {"summary": "The work of adhesion was compared with published wetting, mostly read at second hand (Harding 1970, Ogino 1973, Li 1992, Gladkikh 2015, and others). Nearly all is of liquid drops, whose works were divided by 0.78, the median ratio of the liquids' measured tensions to the calculated surface energies. On 46 pairs, changes were 0.73 J/m² off, against 0.84 for predicting none, but changes of substrate alone were no better than predicting none, and Fe, Co and Ni on silica came out about 1 J/m² too low. So the least change is supported only for a change of metal. A single contact angle, fitted to all pairs, does better, at 0.60. Pairs that reacted in the laboratory were left out, though some are allowed here, such as Ti on MgO. The angle was not scored, and the height and the barrier are unchecked. Three pairs that were found later, on Y₂O₃ and BaTiO₃, were missed by 0.4 to 0.6 J/m², and leave those figures nearly as they are. Only 16 of the listed crystals were compared, so the rest are unchecked, as are films of Sb, Bi and compounds.", "properties": {"work of adhesion": {"bar": "missed, with an error in a change of 0.73 J/m² where at most 0.45 was allowed, and 73% of signs right where 80% were needed", "least_change_taken_as_resolved": "0.8 J/m²"}}, "failed": {"a work of adhesion's change between two substrates": "an error in a change of 0.68 J/m², against a bar of 0.45 and 0.60 for predicting no change"}}, "known_limit": "The work to part is the strained film's, while the metal's surface energy is the unstrained one. The contact angle, the cap on the work of adhesion and any interface energy therefore mix the two, and may be biased where the strain changes the film's area by over 5%, as it does in this cell. The size of that bias wasn't calculated.", "warnings": ["A barrier below about 1 eV may be no barrier at all, since r²SCAN's Fermi level stops near its own conduction edge, which lies up to 0.8 eV below HSE06's.", "The film is perfectly ordered, and none of its elements is let gather at a face. Its contact angle is only formal."], "work_of_adhesion_J_per_m2": 0.98, "work_to_part_J_per_m2": 0.98, "work_to_part_before_sides_relax_J_per_m2": 1.29, "work_to_part_by_PET_MAD_J_per_m2": 0.8, "given_back_as_sides_relax_J_per_m2": {"film": 0.12, "ceramic": 0.19}, "contact_angle_degrees": 117, "metal_surface_energy_J_per_m2": 1.78, "ceramic_surface_energy_mean_of_both_faces_J_per_m2": 0.74, "first_layer_above_highest_ceramic_atom_angstrom": 2.07, "first_layer_to_nearest_ceramic_atom": {"N–F": {"least_angstrom": 2.7, "mean_angstrom": 2.87, "film_atoms": 5, "film_atoms_near_the_least": 4, "near_means_within_angstrom": 0.35}, "N–Zn": {"least_angstrom": 3.16, "mean_angstrom": 3.4, "film_atoms": 5, "film_atoms_near_the_least": 3, "near_means_within_angstrom": 0.35}, "Ti–F": {"least_angstrom": 2.1, "mean_angstrom": 2.8, "film_atoms": 5, "film_atoms_near_the_least": 2, "near_means_within_angstrom": 0.35}, "Ti–Zn": {"least_angstrom": 3.65, "mean_angstrom": 3.71, "film_atoms": 5, "film_atoms_near_the_least": 5, "near_means_within_angstrom": 0.35}}, "in_the_top_angstrom_of_a_cell_of_the_bare_face": "1 F", "area_angstrom2": 41.3, "film_principal_strains": [-0.0087, -0.0664], "angle_as_laid_between_film_shortest_in_plane_bond_and_face_shortest_repeat_degrees": 19.5, "k_mesh": [4, 4, 1], "electron_barrier_with_HSE06_edges_eV": 0.25, "ceramic_HSE06_gap_on_its_mesh_eV": 6.19, "barrier_range_over_the_middle_atoms_eV": 1.01, "barrier_definition": "The bulk's HSE06 conduction edge, lined up on the electrostatic potential at the slab's middle atoms, less the slab's r²SCAN+rVV10 Fermi level. The range is the span of those atoms' line-ups. That span is between single sites of a thin, relaxed slab, and isn't the mean's error. In 173 test designs the innermost atoms alone moved the mean by at most about 0.25 eV.", "bulk_HSE06_and_r2SCAN_edges_seconds_on_16_CPUs": 20, "crystals": ["ZnF₂ is indexed in P42/mnm, with a = 4.683 Å, c = 3.118 Å, as DFT relaxed it. It started from the Crystallography Open Database's entry 2103615, which PET-MAD relaxed first."], "structure_relaxed_by_PET_MAD": {"cell_angstrom": [[0.0, 6.237, 0.0], [-6.623, 0.0, 0.0], [0.0, 0.0, 28.761]], "elements": ["F", "F", "F", "F", "F", "F", "Zn", "Zn", "Zn", "Zn", "F", "F", "F", "F", "F", "F", "F", "F", "Zn", "Zn", "Zn", "Zn", "F", "F", "F", "F", "F", "F", "F", "F", "Zn", "Zn", "Zn", "Zn", "F", "F", "Ti", "Ti", "Ti", "Ti", "Ti", "N", "N", "N", "N", "N", "Ti", "Ti", "Ti", "Ti", "Ti", "N", "N", "N", "N", "N", "Ti", "Ti", "Ti", "Ti", "Ti", "N", "N", "N", "N", "N", "Ti", "Ti", "Ti", "Ti", "Ti", "N", "N", "N", "N", "N"], "positions_angstrom": [[-3.312, 6.234, 5.5], [-3.312, 3.115, 5.5], [-5.395, 1.558, 6.632], [-5.395, 4.676, 6.632], [-1.228, 1.558, 6.632], [-1.228, 4.676, 6.632], [-0.001, 6.236, 6.827], [-0.001, 3.117, 6.827], [-3.312, 1.556, 6.641], [-3.312, 4.675, 6.641], [-3.311, 6.236, 8.071], [-3.311, 3.117, 8.071], [-0.0, 6.237, 8.789], [-0.0, 3.118, 8.789], [-2.005, 1.559, 10.085], [-2.005, 4.678, 10.085], [-4.617, 1.559, 10.085], [-4.617, 4.678, 10.085], [-3.311, 0.0, 10.085], [-3.311, 3.118, 10.085], [0.0, 1.559, 10.085], [0.0, 4.678, 10.085], [0.031, 6.248, 11.456], [-0.052, 3.104, 11.452], [-3.357, 6.271, 12.17], [-3.279, 3.068, 12.172], [-5.394, 1.655, 13.708], [-5.394, 4.574, 13.549], [-1.279, 1.441, 13.712], [-1.273, 4.756, 13.575], [0.113, 6.228, 13.405], [-0.16, 3.103, 13.395], [-3.336, 1.549, 13.517], [-3.335, 4.669, 13.373], [-3.673, 6.145, 14.715], [-3.026, 3.182, 14.72], [-5.371, 8.398, 16.976], [-4.025, 5.908, 16.841], [-2.715, 9.638, 16.841], [-7.993, 7.146, 16.979], [-6.682, 10.891, 16.977], [-3.37, 7.774, 16.868], [-2.03, 5.278, 16.782], [-7.337, 9.024, 16.708], [-6.025, 6.523, 16.704], [-4.71, 10.268, 16.776], [-4.687, 10.273, 19.001], [-3.373, 7.772, 19.011], [-2.059, 5.27, 19.003], [-7.356, 9.023, 19.003], [-6.013, 6.521, 19.0], [-5.362, 8.398, 18.988], [-4.033, 5.901, 18.962], [-2.71, 9.642, 18.965], [-8.004, 7.145, 18.989], [-6.683, 10.89, 18.989], [-5.359, 8.396, 21.148], [-4.034, 5.901, 21.148], [-2.71, 9.643, 21.148], [-8.008, 7.149, 21.148], [-6.683, 10.891, 21.148], [-3.372, 7.772, 21.148], [-2.047, 5.278, 21.148], [-7.345, 9.02, 21.148], [-6.021, 6.525, 21.148], [-4.696, 10.267, 21.148], [-4.696, 10.267, 23.261], [-3.372, 7.772, 23.261], [-2.047, 5.278, 23.261], [-7.345, 9.02, 23.261], [-6.021, 6.525, 23.261], [-5.359, 8.396, 23.261], [-4.034, 5.901, 23.261], [-2.71, 9.643, 23.261], [-8.008, 7.149, 23.261], [-6.683, 10.891, 23.261]]}, "structure_relaxed_by_DFT": {"cell_angstrom": [[0.0, 6.237, 0.0], [-6.623, 0.0, 0.0], [0.0, 0.0, 28.761]], "elements": ["F", "F", "F", "F", "F", "F", "Zn", "Zn", "Zn", "Zn", "F", "F", "F", "F", "F", "F", "F", "F", "Zn", "Zn", "Zn", "Zn", "F", "F", "F", "F", "F", "F", "F", "F", "Zn", "Zn", "Zn", "Zn", "F", "F", "Ti", "Ti", "Ti", "Ti", "Ti", "N", "N", "N", "N", "N", "Ti", "Ti", "Ti", "Ti", "Ti", "N", "N", "N", "N", "N", "Ti", "Ti", "Ti", "Ti", "Ti", "N", "N", "N", "N", "N", "Ti", "Ti", "Ti", "Ti", "Ti", "N", "N", "N", "N", "N"], "positions_angstrom": [[-3.312, 6.234, 5.5], [-3.312, 3.115, 5.5], [-5.395, 1.558, 6.632], [-5.395, 4.676, 6.632], [-1.228, 1.558, 6.632], [-1.228, 4.676, 6.632], [-0.001, 6.236, 6.827], [-0.001, 3.117, 6.827], [-3.312, 1.556, 6.641], [-3.312, 4.675, 6.641], [-3.311, 6.236, 8.071], [-3.311, 3.117, 8.071], [-0.0, 6.237, 8.789], [-0.0, 3.118, 8.789], [-2.005, 1.559, 10.085], [-2.005, 4.678, 10.085], [-4.617, 1.559, 10.085], [-4.617, 4.678, 10.085], [-3.311, 0.0, 10.085], [-3.311, 3.118, 10.085], [0.0, 1.559, 10.085], [0.0, 4.678, 10.085], [0.042, 6.255, 11.43], [-0.056, 3.098, 11.428], [-3.348, 6.289, 12.09], [-3.299, 3.054, 12.09], [-5.363, 1.67, 13.703], [-5.364, 4.577, 13.436], [-1.307, 1.437, 13.7], [-1.305, 4.766, 13.445], [0.114, 6.229, 13.447], [-0.16, 3.113, 13.442], [-3.335, 1.551, 13.485], [-3.335, 4.67, 13.292], [-3.655, 6.134, 14.626], [-3.031, 3.204, 14.628], [-5.353, 8.4, 16.776], [-4.015, 5.914, 16.693], [-2.697, 9.65, 16.694], [-7.982, 7.164, 16.777], [-6.668, 10.9, 16.747], [-3.356, 7.782, 16.749], [-2.026, 5.287, 16.689], [-7.331, 9.032, 16.564], [-6.005, 6.532, 16.555], [-4.686, 10.277, 16.686], [-4.672, 10.277, 18.825], [-3.357, 7.782, 18.847], [-2.042, 5.286, 18.826], [-7.337, 9.03, 18.804], [-5.999, 6.533, 18.802], [-5.347, 8.408, 18.831], [-4.02, 5.912, 18.824], [-2.694, 9.651, 18.825], [-7.989, 7.155, 18.832], [-6.668, 10.9, 18.806], [-5.344, 8.405, 20.995], [-4.02, 5.911, 20.995], [-2.695, 9.653, 20.995], [-7.994, 7.158, 20.995], [-6.669, 10.9, 20.995], [-3.358, 7.782, 20.995], [-2.033, 5.287, 20.995], [-7.331, 9.029, 20.995], [-6.007, 6.534, 20.995], [-4.682, 10.276, 20.995], [-4.682, 10.276, 23.108], [-3.358, 7.782, 23.108], [-2.033, 5.287, 23.108], [-7.331, 9.029, 23.108], [-6.007, 6.534, 23.108], [-5.344, 8.405, 23.108], [-4.02, 5.911, 23.108], [-2.695, 9.653, 23.108], [-7.994, 7.158, 23.108], [-6.669, 10.9, 23.108]]}, "run_times": ["search of a film's placings with PET-MAD (76 atoms): 86 s on 16 vCPUs (AMD EPYC).", "r²SCAN+rVV10 relaxation of a slab, 5 runs (36 to 76 atoms): 23 to 200 s each on 16 vCPUs (AMD EPYC).", "r²SCAN+rVV10 levels of a slab (76 atoms): 48 s on 16 vCPUs (AMD EPYC)."]}